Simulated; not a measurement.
{"formula": "PtS2", "space_group": "P-3m1", "property": "each d shell's own U and V, and the gap and moments with them", "method": {"name": "linear response for U and V in r²SCAN, starting from the crystal as relaxed in r²SCAN+rVV10", "program": "dft", "settings": {"element": "Pt"}, "run_in": "r²SCAN+U+V", "as_run": ["The DFT code calculated U and V by linear response in r²SCAN, without spin and with no atom moved, and repeated that until they were self-consistent."], "by_quantity": ["band gap: r²SCAN with its own U and V"], "in_general": "U, the repulsion within a d shell, and V, that with the ligands' p shells, come from their occupations' response to shifted levels, self-consistently in r²SCAN, on the ground state's structure and magnetic order. A U belongs to its functional and orbitals, here the 2+ ions'. Gaps missed measured ones by 0.4 eV on average in chlorides, bromides and chalcogenides, and 1 in oxides. MnF₂'s is over 3 eV too narrow. The DFT code calculates the states, their responses and each U and V. Our own scripts take means, gaps and orbitals' shares from its outputs, and the middle of any V that it gives only as a range.", "caveats": ["U and V are calculated, but the orbitals on which they act were chosen here partly for giving gaps nearer to some measured ones, perhaps including this crystal's."]}, "notes": ["The DFT code calculated U and V by linear response in r²SCAN, without spin and with no atom moved, and repeated that until they were self-consistent."], "values": {"mean_U_by_linear_response_in_r²SCAN_in_eV": 5.2, "mean_V_to_the_ligands_by_linear_response_in_r²SCAN_in_eV": 0.43, "band_gap_by_r²SCAN+U+V_in_eV": 0.8, "band_gap_by_r²SCAN+U_with_its_own_U_and_no_V_in_eV": 0.65, "largest_moment_of_an_atom_by_r²SCAN+U+V_in_μB": 0}, "structure": {"cell": {"a": 3.552, "c": 5.127}, "sites": [["Pt", "1a", 0, 0, 0], ["S", "2d", "1/3", "2/3", 0.2391]], "relaxed_in": "r²SCAN+rVV10", "starting_structure": "a measured one from the Crystallography Open Database"}, "notes_on_the_results": {"notes": ["U: Pt 5.20 eV. V: Pt–S 0.43 eV at 2.39 Å.", "Raising the d levels of one Pt atom drives electrons out of its shell at 0.249 per eV with the potential held, and at 0.112 once the other electrons have responded. U is roughly the difference of those two rates' reciprocals.", "Occupations of the natural d orbitals, out of 1: Pt, 8.45 electrons, 0.98 × 3, 0.65 × 2 of each spin.", "Band gap: U and V give 0.80 eV, the same U alone gives 0.65 eV, and plain r²SCAN gives 0.78 eV.", "Within 0.3 eV of the k-mesh's band edges, the valence band is 98% S p, and the conduction band 48% S p and 42% Pt d. Here d is counted on the 2+ ions' orbitals."]}, "run_times": {"this_calculation": ["r²SCAN+U+V self-consistent Hubbard parameters by DFPT with ground states and bands (3 atoms, 36 k-points, 36-point q-mesh): 3.9 min on 4 vCPUs (Intel Xeon)."]}}